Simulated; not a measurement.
{"formula": "Ba6InAl", "space_group": "I4/mmm", "property": "magnetic ground state among collinear orders", "method": {"name": "r²SCAN", "program": "dft", "known_error": "On metals with no moment on V to Ni or in an f shell in our tests, it told rightly whether a magnet has a net moment or is an antiferromagnet in 4 of 7, gave moments to 7 of 18 that have no magnetic order, and made weak magnets' moments several times too large. Its competing phases and elements may have used any of our builds. Put on one zero, their energies agreed within 0.13 meV per atom in nine of ten, but about one magnetic run in fifty ended in another state."}, "notes": ["The moments are spins alone, and a site's is that within a sphere whose radius is about 0.4 of its atom's shortest bond.", "A label such as Ba1 counts that element's sites, in the structure's order."], "caution": "Some of these results are doubtful; see the notes after them.", "structure": {"cell": {"a": 6.06, "c": 22.768}, "sites": [["Ba", "4e", 0, 0, 0.2488], ["Ba", "8g", 0, 0.5, 0.0858], ["In", "2a", 0, 0, 0], ["Al", "2b", 0, 0, 0.5]], "relaxed_in": "r²SCAN", "starting_structure": "a calculated one from the Alexandria database"}, "values": {"magnetic_order": "antiferromagnetic", "kind_of_order_is_decided_in_this_method": true, "net_moment_μB_per_formula_unit": 0.0, "site_moments_μB": {"Ba1": [0.03, -0.03], "Ba2": [0.04, -0.04], "Al": [0.12, -0.12]}}, "ground_state": {"method": "r²SCAN", "program": "dft", "energy_above_hull_meV_per_atom": 60}, "notes_on_the_results": {"notes": ["By their coarse meshes of k-points, the list's energies can be several meV off.", "Spins are opposed in half of the Al–Al pairs at 6.06 Å and in all at 8.57 Å. The spins form alternating (101) layers, 5.9 Å apart. Only some starts reach its moments, and DFT often gives such a metal moments that the real one lacks, so this one's may not be real.", "This is the lowest state found from nine collinear starts. The list's distances and energies, per Al, are from rougher runs with fewer k-points, on the structure relaxed from parallel spins. With the two compared states relaxed and with the full k-points, this state lies 49 meV per Al below parallel spins. The list leaves out further states, from +12.1 up.", "In its magnetic order, a distortion shifts atoms by up to 0.02 Å, which is averaged out in the structure that is given."]}}